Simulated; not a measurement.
{"formula": "GaAlSb2", "space_group": "P-4m2", "property": "a dopant's or impurity's charge states, levels and formation energy", "of": {"defect": "Be on Ga's site"}, "series": ["Guests on Ga's site in GaAlSb2 (P-4m2)", "Be on Ga's site in different crystals"], "results": {"r²SCAN+rVV10": {"method": {"name": "r²SCAN+rVV10 supercell at one k-point, searched from several starting structures in PBEsol, corrected for its size, and set against HSE06's band edges, with the energies of the states that are stable or nearly so from a larger supercell of 96 atoms at four k-points", "program": "VASP 6.6.1 for the supercells and the alignment of the band edges, and our DFT code for the host's permittivities, gap in HSE06 and competing phases, with our own scripts for the search, the relaxations and the size correction", "known_error": "As it's run here, 23 levels of single acceptors were 0.20 eV from measured ones on average, or 48% of their mean depth, and mostly too deep. It gave no value for 1 more, which may be the harder ones. The tests of the method as it's run here weren't blind: the calculation, and our rules for which values count, were refined after results on those cases had been seen, though nothing was fitted to them. With earlier builds and no larger supercell, a blind test missed our pass mark on 15 acceptors, whose depths were 0.20 eV from measured ones on average (75% of the mean depth), and mostly too large. Formation energies were checked only for 8 interstitial 3d metals in Si, and were 0.43 eV (16%) from measured ones on average, and mostly too low.", "formation_energies": "They are VASP's, all raised by 0.02 eV, which is our DFT code's difference from it on single points at a charge of −1, each with its own elements. That is because VASP's PAW files here are lighter."}, "values": {"host_band_gap_in_HSE06_eV": 1.09, "stable_charges": [0, -1], "transition_levels": [{"charges": "0/-1", "rests_on": "a hydrogen-like model with r²SCAN's band mass", "above_valence_band_eV": 0.02, "below_conduction_band_eV": 1.07, "kind": "shallow acceptor"}], "formation_energy_with_fermi_level_at_valence_band_top_eV": {"0": 0.66, "-1": 0.68}, "formation_energy_with_fermi_level_in_mid_gap_eV": 0.13, "growth_for_these_energies": {"favours_the_defect": "most", "chemical_potentials_from_elements_at_0_K_eV": {"Be": 0.0, "Ga": -0.41}, "in_equilibrium_with": ["elemental Be", "elemental Sb", "solid GaSb from the Materials Project"]}}, "bader_charges": {"method": "Bader's partition of r²SCAN+rVV10's density in our DFT code, on VASP's structures and spins, in units of e. They are usually much smaller than formal charges.", "by_the_cell's_charge": {"−1": {"guest": 1.48, "atom_that_it_replaces": 0.4, "nearest_neighbours": [{"element": "Sb", "count": 4, "mean_charge": -1.46, "in_the_perfect_crystal": -1.12}]}}}, "second_code": {"method": "Our DFT code repeated the stable states in r²SCAN+rVV10 as single points on VASP's structures and spins, with its own PAW files and its own energies of the elements. It then searched each for a lower electronic state, with the spin free and the atoms held. The structures, the band edges, any change in a larger supercell and any hydrogen-like estimate are taken from the first calculation, so those aren't checked.", "formation_energy_from_the_elements_in_mid_gap": {"VASP_eV": 0.53, "dft_eV": 0.55, "difference_as_percent": 3.2}, "search_by_charge": {"−1": "It found no state more than 0.05 eV lower."}}}, "HSE06": {"method": {"name": "HSE06 supercell at one k-point, with the atoms relaxed from where r²SCAN+rVV10 left them after a search in PBEsol, and corrected for its size, with r²SCAN+rVV10's changes of energy in a larger supercell of 96 atoms at four k-points", "program": "Our DFT code, after the semilocal runs in VASP 6.6.1, with our own scripts for the search, the relaxations and the size correction", "known_error": "As it's run here, 22 levels of single acceptors were 0.12 eV from measured ones on average, or 29% of their mean depth. It gave no value for 2 more, which may be the harder ones. The tests of the method as it's run here weren't blind: the calculation, and our rules for which values count, were refined after results on those cases had been seen, though nothing was fitted to them."}, "values": {"host_band_gap_eV": 1.09, "stable_charges": [0, -1], "transition_levels": [{"charges": "0/-1", "rests_on": "a hydrogen-like model with r²SCAN's band mass", "above_valence_band_eV": 0.02, "below_conduction_band_eV": 1.07, "kind": "shallow acceptor"}]}}, "DD-RSH-CAM": {"method": {"name": "DD-RSH-CAM supercell at one k-point, with the atoms relaxed from where r²SCAN+rVV10 left them after a search in PBEsol, and corrected for its size, with r²SCAN+rVV10's changes of energy in a larger supercell of 96 atoms at four k-points", "program": "Our DFT code, after the semilocal runs in VASP 6.6.1, with our own scripts for the search, the relaxations and the size correction", "known_error": "As it's run here, 20 levels of single acceptors were 0.53 eV from measured ones on average, or 122% of their mean depth, and mostly too deep. We count that as a miss. It gave no value for 4 more, which may be the harder ones. The tests of the method as it's run here weren't blind: the calculation, and our rules for which values count, were refined after results on those cases had been seen, though nothing was fitted to them."}, "values": {"host_band_gap_eV": 1.16, "stable_charges": [0, -1], "transition_levels": [{"charges": "0/-1", "rests_on": "a hydrogen-like model with r²SCAN's band mass", "above_valence_band_eV": 0.02, "below_conduction_band_eV": 1.14, "kind": "shallow acceptor"}]}}}, "agreement": "The functionals r²SCAN+rVV10, HSE06 and DD-RSH-CAM agree that this defect can turn negative (an acceptor level), and that it is stable at a charge of 0 and −1. A level counts here however deep it is, and needn't dope the crystal. The one level that can be compared is (0/−1): r²SCAN+rVV10, HSE06 and DD-RSH-CAM make it shallow by the same hydrogen-like model, and differ by under 1% of the gap. These results aren't independent: the hybrids start from r²SCAN+rVV10's structures and spins, or from each other's, and try no other charge, and r²SCAN+rVV10 takes HSE06's band edges.", "formation_energy_from_the_elements_in_mid_gap": {"about": "The guest comes from its element at 0 K, and any atom that it replaces returns to its own, so no compound limits their chemical potentials. The Fermi level is in the middle of HSE06's gap, and each method has its own lowest charge there. The elements have r²SCAN's structures and magnetic orders in each method, but for weak moments and moves worth under 0.05 eV, and any change that r²SCAN found in a larger supercell is added in each. Unless it's noted otherwise, the r²SCAN and rev-vdW-DF2 values are VASP's, shifted by our DFT code's difference from it on single points in r²SCAN. The HSE06 value comes from the same code and supercells as its levels, with no dispersion forces. The rev-vdW-DF2 value comes from single points in VASP on r²SCAN's structures and spins, at each charge within 0.5 eV of the lowest in r²SCAN. HSE06's and rev-vdW-DF2's formation energies haven't been checked against measurements.", "r²SCAN+rVV10": {"program": "VASP, shifted towards our DFT code", "charge": -1, "energy_eV": 0.55}, "HSE06": {"program": "our DFT code", "charge": -1, "energy_eV": 0.51, "by_charge_with_fermi_level_at_valence_band_top_eV": {"−1": 1.06}}, "rev-vdW-DF2": {"program": "VASP, shifted towards our DFT code", "charge": -1, "energy_eV": 0.35}, "agreement": {"on_the_sign": "they agree", "spread_eV": 0.2, "spread_as_percent_of_the_mean_size": 43}}, "explaining_quantities": {"about": "These are for the first supercell, and the charges that came out stable, except those whose energy is only an estimate. Each functional relaxes from the last one's structure, and stops once it's predicted to gain under 8 meV more (16 in r²SCAN, after its first step), so distances may be a few hundredths of an Å off its own minimum, or still the last one's. One k-point can split bonds that should be equal, by as much as 6% for a soft centre in a narrow gap, and so a splitting of that size doesn't show a real distortion. A guest's move off its site may be false too. Orbitals are Kohn–Sham ones at the supercell's one k-point, which misses the band edges, and count from that functional's own valence-band top with no correction for the cell's charge, so they aren't transition levels. The nearest atoms needn't all be bonded.", "host_band_edges_on_r²SCAN+rVV10's_structure_with_the_mean_potentials_aligned": {"r²SCAN+rVV10": {"valence_band_top_eV": 0.0, "conduction_band_bottom_eV": 0.73}, "HSE06": {"valence_band_top_eV": -0.23, "conduction_band_bottom_eV": 0.86}}, "host_static_permittivity_in_r²SCAN_principal_values": [13.6, 13.6, 13.6], "r²SCAN+rVV10": {"moments_and_shares": "within VASP's atomic spheres", "nearest_atoms_of_the_replaced_atom_Å": {"Sb": [2.65, 2.65, 2.65, 2.65]}, "by_charge": {"-1": {"no_atom_moved_in_this_functional": true, "nearest_atoms_Å": {"Sb": [2.46, 2.47, 2.47, 2.47]}, "guest_off_its_site_Å": 0.02, "largest_move_of_a_host_atom_Å": 0.19, "the_cell's_moment_μB": 0, "highest_filled_orbital": {"eV": -0.09, "percent_on_the_guest": 1}, "lowest_empty_orbital": {"eV": 1.46, "percent_on_the_guest": 1}}}}, "HSE06": {"moments_and_shares": "Hirshfeld's and Voronoi's, in our DFT code", "nearest_atoms_of_the_replaced_atom_Å": {"Sb": [2.65, 2.65, 2.66, 2.66]}, "by_charge": {"-1": {"no_atom_moved_in_this_functional": true, "nearest_atoms_Å": {"Sb": [2.46, 2.47, 2.47, 2.47]}, "guest_off_its_site_Å": 0.02, "largest_move_of_a_host_atom_Å": 0.19, "the_cell's_moment_μB": 0, "highest_filled_orbital": {"eV": -0.12, "percent_on_the_guest": 2}, "lowest_empty_orbital": {"eV": 1.84, "percent_on_the_guest": 2}}}}, "DD-RSH-CAM": {"moments_and_shares": "Hirshfeld's and Voronoi's, in our DFT code", "nearest_atoms_of_the_replaced_atom_Å": {"Sb": [2.66, 2.66, 2.66, 2.66]}, "by_charge": {"-1": {"no_atom_moved_in_this_functional": true, "nearest_atoms_Å": {"Sb": [2.47, 2.47, 2.48, 2.48]}, "guest_off_its_site_Å": 0.02, "largest_move_of_a_host_atom_Å": 0.19, "the_cell's_moment_μB": 0, "highest_filled_orbital": {"eV": -0.11, "percent_on_the_guest": 2}, "lowest_empty_orbital": {"eV": 1.84, "percent_on_the_guest": 2}}}}}, "structure": {"host": {"relaxed_in": "r²SCAN+rVV10", "relaxed_by": "our DFT code", "cell": {"a": 4.338, "c": 6.129}, "sites": [["Ga", "1a", 0, 0, 0], ["Al", "1c", 0.5, 0.5, 0.5], ["Sb", "2g", 0, 0.5, 0.2487]], "starting_structure": "an ordered model of a disordered alloy, made by putting other elements into a structure from the Materials Project or the Crystallography Open Database and relaxing it with the learned potential PET-OMat"}, "defect_in_r²SCAN+rVV10": {"supercell_vectors_Å": [[-4.338, -8.677, -6.129], [4.338, -8.677, 6.129], [-8.677, 4.338, 6.129]], "the_16_nearest_atoms_from_the_guest_by_charge_Å": {"-1": [["Sb", -0.01, 2.02, 1.4], ["Sb", 0.0, -2.03, 1.4], ["Sb", 2.01, -0.01, -1.44], ["Sb", -2.02, 0.0, -1.43], ["Al", 2.11, 2.17, 3.02], ["Al", -2.13, 2.16, 3.01], ["Ga", 4.28, -0.01, -0.05], ["Ga", -4.28, 0.0, -0.04], ["Al", 2.11, -2.18, 3.01], ["Al", -2.12, -2.17, 3.02], ["Ga", 0.0, 4.28, 0.02], ["Al", -2.17, 2.12, -3.03], ["Al", 2.16, 2.11, -3.04], ["Al", -2.16, -2.12, -3.03], ["Ga", -0.01, -4.29, 0.02], ["Al", 2.17, -2.12, -3.04]]}}}, "notes": {"on all the methods": ["Charges from +1 to −1 were calculated, in a supercell of 48 atoms whose images lie 11.5 Å apart. There, at one mean-value k-point, away from Γ, VASP relaxed 13 defect structures with PBEsol, and then, with r²SCAN+rVV10, the best at each charge that the defect held. A relaxation stops, often at its first step in the second functional, once it is predicted to gain under 4 meV more in the first or 8 meV in the second (16 after its first step), and that gain is counted. One that runs out of steps may have up to 50 meV left. The size correction (after Kumagai and Oba) uses a static permittivity of 13.6. Of the structures in PBEsol, 4 began from random distortions, at a charge of −1. Where PBEsol left other forms near the best there, the lowest few were relaxed in r²SCAN+rVV10 too. That stage found no clearly lower state that is counted.", "Only the nearest neighbours are listed, so longer bonds may be left out.", "Every value leaves out spin–orbit coupling, which in r²SCAN+rVV10 narrows the host's gap by 0.21 eV (28%).", "The host was relaxed with its symmetry kept. On a coarser k-mesh that both codes took, VASP's gap with the supercell's PAW files differs from our DFT code's in HSE06 by +0.032 eV (+2.9%), and in DD-RSH-CAM by +0.132 eV (+11.2%). The conduction-band bottom is set by our DFT code's gap, so depths below it from VASP's cells would change by as much against VASP's own.", "DD-RSH-CAM's share of exact exchange comes from the electronic permittivity in r²SCAN, and wasn't made self-consistent. Fitted to the screening in the random-phase approximation on r²SCAN's bands, its inverse range is 1.15 Å⁻¹.", "The search can still miss a lower structure. In 91 settled defects of a random sample, twelve further random starting structures at each charge that they held lowered the least energy at some Fermi level by over 0.1 eV in 11, in r²SCAN's first supercell. The median of those falls was 0.4 eV (17% of the gap), and the largest 1.9 eV. Counting unstable charges too, 27 of 424 states fell by over 0.1 eV. This record's values include no such further random structures.", "To scale any error here, 0.1 eV is 9.1% of this crystal's gap in HSE06. The tests and other runs of ours that the methods' notes cite mostly used earlier builds of the programs."], "on r²SCAN+rVV10": ["Aligned by the mean electrostatic potential, HSE06's valence-band top lies 0.23 eV below r²SCAN+rVV10's, and its conduction-band bottom 0.13 eV above r²SCAN+rVV10's, whose gap is 0.73 eV with the supercell's settings. Unless it is said below, a deep level stays put while those edges move, so its depth changes by that edge's shift.", "With r²SCAN+rVV10, VASP also relaxed the states that are stable or nearly so in a larger supercell, of 96 atoms whose images lie 15.0 Å apart, and corrected them likewise. That changed their energies by −0.01 eV at −1. In that cell they and the perfect crystal were last relaxed with four k-points in place of one, which by itself changed their energies by up to 0.01 eV. The results include those changes, while the structures are the first cell's. Any other charge takes the change of the nearest one that was repeated. Counting from the valence-band top, the first cell alone gave (0/−1) shallow, about 0.022 eV from the valence-band top by a hydrogen-like model.", "The level (0/−1) is shallow: no deeper state of its hole was found by a search that began in PBEsol, and a hydrogen-like model with a calculated band mass of 0.3 free-electron masses binds it by roughly 0.022 eV.", "At a charge of −1, it has 4 Sb at 2.47 Å, where Ga had 4 Sb at 2.65 Å.", "These energies put the crystal 4 meV per atom above its competing phases of other formulas, which is within the functional's error, so it is taken as level with them, which narrows the chemical potentials' range or fixes them.", "With the Fermi level less than 0.41 eV below the conduction-band bottom its energy is below zero, so it would form until it had pushed the Fermi level back.", "The chemical potentials rest on energies at 0 K in r²SCAN+rVV10, by our DFT code, of the elements, the host and any competing phases, each relaxed within its symmetry and searched for lower magnetic states in small cells. Those phases were picked from lists of known and predicted crystals by earlier calculations and learned potentials' estimates, so one may have been missed. Unmeasured cells that seem to be only the host with a little of the guest weren't counted."], "on HSE06": ["Our DFT code then relaxed the perfect cell and two of the defect's structures in HSE06, on the same lattice but without dispersion forces. The perfect cell's atoms moved by up to 0.01 Å, which gained 0.00 eV, and the defect's structures were given the same moves beforehand. The valence-band top and the gap of 1.09 eV are HSE06's by our DFT code for the crystal's own cell, whose atoms were relaxed likewise, but on a k-mesh and with its symmetry kept. That hardly changed the gap.", "At each structure's end our DFT code searched for a lower electronic state, with the net spin free. The atoms were held in that search, so it can miss a state that is lower only once they have moved. For the states that count it found none more than 0.03 eV lower.", "With r²SCAN+rVV10, VASP also relaxed the states that are stable or nearly so in a larger supercell, of 96 atoms whose images lie 15.0 Å apart, and corrected them likewise. That changed their energies by −0.01 eV at −1. In that cell they and the perfect crystal were last relaxed with four k-points in place of one, which by itself changed their energies by up to 0.01 eV. HSE06 wasn't run in that cell, and its energies at those charges are given the same changes. Any other charge takes the change of the nearest one that was repeated.", "As the Fermi level rises through the gap, the defect's charge goes from 0 to −1. (0/−1) is shallow: no deeper state of its hole was found, and a hydrogen-like model with a calculated band mass of 0.3 free-electron masses binds it by roughly 0.022 eV. No positive state was found to be stable in the gap.", "Counting from the valence-band top, the study from r²SCAN+rVV10's energies, in the same gap, has (0/−1) shallow, about 0.022 eV from the valence-band top by a hydrogen-like model.", "At a charge of −1, it has 4 Sb at 2.47 Å, where Ga had 4 Sb at 2.65 Å.", "In HSE06 some of the charge is in a band at a charge of 0, so that state is left out.", "The defect's own relaxation in HSE06 gained 0.00 eV at −1.", "These further numbers aren't settled. A state at a charge of 0 isn't counted, since some of the charge is in a band. If it is counted, then by HSE06's own states, at 0 and −1, (0/−1) lies 0.08 eV above the valence-band top. The energy of so spread a hole depends on the cell. At its one k-point, the perfect crystal's highest filled level lies 0.19 eV below the valence-band top, and the hole gains up to 0.09 eV by exchange with itself.", "A shallow level's depth isn't the hybrid's own, since the model takes the mass and permittivity that the study in r²SCAN used."], "on DD-RSH-CAM": ["Our DFT code then relaxed the perfect cell and two of the defect's structures in DD-RSH-CAM, on the same lattice but without dispersion forces. The perfect cell's atoms moved by up to 0.02 Å, which gained 0.02 eV, and the defect's structures were given the same moves beforehand. The valence-band top and the gap of 1.16 eV are DD-RSH-CAM's by our DFT code for the crystal's own cell, whose atoms were relaxed likewise, but on a k-mesh and with its symmetry kept. That narrowed the gap by 0.01 eV. DD-RSH-CAM's share of exact exchange falls from 100% at short range to 8% at long range, which is the inverse of the crystal's electronic permittivity, and is half way between at 0.4 Å.", "At each structure's end our DFT code searched for a lower electronic state, with the net spin free. The atoms were held in that search, so it can miss a state that is lower only once they have moved. For the states that count it found none more than 0.03 eV lower.", "With r²SCAN+rVV10, VASP also relaxed the states that are stable or nearly so in a larger supercell, of 96 atoms whose images lie 15.0 Å apart, and corrected them likewise. That changed their energies by −0.01 eV at −1. In that cell they and the perfect crystal were last relaxed with four k-points in place of one, which by itself changed their energies by up to 0.01 eV. DD-RSH-CAM wasn't run in that cell, and its energies at those charges are given the same changes. Any other charge takes the change of the nearest one that was repeated.", "As the Fermi level rises through the gap, the defect's charge goes from 0 to −1. (0/−1) is shallow: no deeper state of its hole was found, and a hydrogen-like model with a calculated band mass of 0.3 free-electron masses binds it by roughly 0.022 eV. No positive state was found to be stable in the gap.", "Counting from the valence-band top, the study from r²SCAN+rVV10's energies, in HSE06's gap of 1.1 eV, has (0/−1) shallow, about 0.022 eV from the valence-band top by a hydrogen-like model.", "At a charge of −1, it has 4 Sb at 2.48 Å, where Ga had 4 Sb at 2.66 Å.", "In DD-RSH-CAM some of the charge is in a band at a charge of 0, so that state is left out.", "The defect's own relaxation in DD-RSH-CAM gained 0.00 eV at −1.", "These further numbers aren't settled. A state at a charge of 0 isn't counted, since some of the charge is in a band. If it is counted, then by DD-RSH-CAM's own states, at 0 and −1, (0/−1) lies 0.14 eV above the valence-band top. The energy of so spread a hole depends on the cell. At its one k-point, the perfect crystal's highest filled level lies 0.19 eV below the valence-band top, and the hole gains up to 0.14 eV by exchange with itself.", "A shallow level's depth isn't the hybrid's own, since the model takes the mass and permittivity that the study in r²SCAN used."]}, "run_times": ["HSE06 single point, with a search for lower states, in our DFT code (48 atoms): 128 s on 8 vCPUs (AMD EPYC).", "HSE06 relaxation, with a search for lower states, in our DFT code, 3 runs (48 atoms): 73 to 150 s each on 8 vCPUs (AMD EPYC).", "HSE06 band edges of the host in our DFT code (4 atoms): 7 s on 16 vCPUs (AMD EPYC).", "HSE06 relaxation of the host's own cell in our DFT code (4 atoms): 20 s on 8 vCPUs (Intel Xeon).", "HSE06 band edges of the host in our DFT code (4 atoms): 28 s on 8 vCPUs (Intel Xeon).", "DD-RSH-CAM single point, with a search for lower states, in our DFT code (48 atoms): 149 s on 8 vCPUs (AMD EPYC).", "DD-RSH-CAM relaxation, with a search for lower states, in our DFT code, 3 runs (48 atoms): 109 to 205 s each on 8 vCPUs (AMD EPYC).", "DD-RSH-CAM band edges of the host in our DFT code (4 atoms): 7 s on 16 vCPUs (AMD EPYC).", "DD-RSH-CAM relaxation of the host's own cell in our DFT code (4 atoms): 11 s on 8 vCPUs (AMD EPYC).", "DD-RSH-CAM band edges of the host in our DFT code (4 atoms): 43 s on 8 vCPUs (Intel Xeon).", "HSE06 single point of a reference in our DFT code, 2 runs (2 to 4 atoms): 12 to 23 s each on 8 vCPUs (AMD EPYC).", "r²SCAN+rVV10 single point, with a search for lower states, in our DFT code, 2 runs (48 atoms): 36 to 51 s each on 8 vCPUs (AMD EPYC).", "r²SCAN+rVV10 single point of a reference in our DFT code, 2 runs (2 to 4 atoms): 5 to 6 s each on 8 vCPUs (AMD EPYC)."]}